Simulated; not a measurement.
{"formula": "Ge2Te3", "space_group": "R-3m", "property": "orbital make-up of the electronic states", "method": {"name": "r²SCAN+rVV10, with Löwdin's projections of the states", "program": "our DFT code", "known_error": "In our tests on 61 crystals, our DFT code and VASP agreed within 0.05 eV on a centre and 1 point on a share nine times in ten, but another choice of orbitals often changes a share by 10 to 60% of itself, and typically moves a centre by 0.1 eV, or by 0.3 for an early metal's d and 0.7 for a metal's p."}, "notes": ["Our DFT code projects the states on free atoms' orbitals, made orthogonal by Löwdin's method, and our own script averages over energy, so counts and shares are approximate.", "A shell's centre is the mean energy of the middle 80% of its filled states, over all its element's atoms, and its marks are the means around their 10% and 90% points. Its count includes its share of the bonds, so a formally empty shell has one too.", "Energies are from the Fermi level, and states are counted down to −17 eV. A shell may have gaps between its marks, so its centre is a mean and needn't be a level. Weight in a distant band can pull a mark far out, and the centre too.", "Densities of states are of both spins, and are converged to about 5%, except beside narrow peaks and in dips. Those at the Fermi level are averaged over about 0.1 eV, so beside a steep edge they take in its tail.", "The rest of the states lies in shells that aren't named, such as most elements' outer s, or in no orbital, as between the atoms.", "These states are calculated without spin–orbit coupling, which would split Te 5p."], "caution": "The crystal's structure or ground state is in some doubt; see the notes after the results.", "values": {"filled_shells": {"Ge 4s": {"electrons_per_atom": 1.7, "centre_eV": -8.04, "lower_mark_eV": -12.4, "upper_mark_eV": -1.9}, "Ge 4p": {"electrons_per_atom": 2.4, "centre_eV": null, "lower_mark_eV": null, "upper_mark_eV": -1.5}, "Te 5s": {"electrons_per_atom": 1.8, "centre_eV": -11.1, "lower_mark_eV": -12.8, "upper_mark_eV": -6.1}, "Te 5p": {"electrons_per_atom": 4.1, "centre_eV": -2.7, "lower_mark_eV": -6.6, "upper_mark_eV": -0.6}}, "states_at_the_fermi_level_per_eV_per_atom": 0.52, "mean_states_per_eV_per_atom_in_ranges_from_the_fermi_level": {"−1.5 to 0 eV": 0.6, "−0.3 to 0 eV": 0.44, "0 to 0.3 eV": 0.57, "0 to 1.5 eV": 0.27}, "shares_at_the_fermi_level_percent": {"Te 5p": 69, "Ge 4s": 21, "Ge 4p": 7, "Te 5s": 1, "the rest": 3}, "states_at_the_fermi_level_per_eV_per_atom_of_its_element": {"Ge 4s": 0.27, "Ge 4p": 0.085, "Te 5s": 0.008, "Te 5p": 0.6}}, "structure": {"cell": {"a": 3.971, "c": 30.276}, "sites": [["Ge", "6c", 0, 0, 0.3952], ["Te", "3a", 0, 0, 0], ["Te", "6c", 0, 0, 0.2194]], "relaxed_in": "r²SCAN+rVV10", "starting_structure": "a calculated one from the Alexandria database"}, "ground_state": {"method": "r²SCAN+rVV10", "program": "our DFT code", "energy_above_hull_meV_per_atom": 47, "magnetic_order": "none"}, "notes_on_the_results": {"notes": ["Part of Ge 4p lies far down, among the s bands, which pull its lower mark down to −11.5 eV, and can pull its centre too, which comes out at −4.26 eV, so neither is given as a value.", "Within 1.5 eV of the Fermi level the density of states, per eV and atom and averaged over about 0.1 eV, is highest (0.75) at −1.20 eV. Within 1.5 eV of the Fermi level it is lowest (0.000) at the upper end of that range.", "The remaining notes are on the crystal's structure and ground state.", "Another structure of this formula, one from Alexandria in space group P-31m, lies 28 meV per atom below the crystal."]}, "run_times": {"this_property": ["Our DFT code, r²SCAN+rVV10 single point with density of states (5 atoms, 10×10×10 k-mesh, 19×19×19 k-mesh for the density of states): 22 s on 16 vCPUs (AMD EPYC)."]}}